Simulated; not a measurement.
{"material": "amorphous Si₇₅Ti₁₄Ca₁₁ oxide", "family": "silicate glasses and oxynitrides", "design": {"base": "Si", "second": "Ca", "second_percent": 11, "third": "Ti", "third_percent": 14, "fourth": null, "fourth_percent": 0, "nitrogen": 0}, "nominal_atomic_percent": {"Ca": 3.81, "O": 65.4, "Si": 25.95, "Ti": 4.84}, "method": "One cell of this glass, which learned potentials quenched from the melt and DFT then relaxed. One cell's values scatter about the glass's. Springs kept the hot anions from pairing. So fast a quench leaves more disorder than a real glass has, and the composition may really crystallise or unmix. VASP then calculated the cells in r²SCAN+rVV10 at one k-point, without spin. A cell counts as relaxed if no force is over 0.15 eV/Å. A learned potential proposes how the ions follow a strain or a field, and directions in which it slides are pinned. That can leave one cell's modulus a fifth too high. The moduli are Voigt's averages, an upper bound. Neighbours are counted within 1.32 times the cation's usual distance to its three nearest anions, and their means are over the cations. The mean bond length averages each kind of bond's median. The formation energy is from the elements' crystals and molecules, whose runs had their own cutoff and k-meshes, with no correction. The electrons' responses are plain r²SCAN's. The spectrum is of independent electrons on a finer mesh, with the empty bands raised by HSE06's shift. Tauc's line is fitted where α is 30,000 to 100,000 per cm, and no gap is given where it ends well below the cells' lowest transitions. The index is at 633 nm, from ε∞ in a finite field, with that spectrum's dispersion.", "check_against_measurements": {"summary": "Against measurements on dense films and bulk glasses of oxides and oxynitrides, this method's mean error, and its root-mean-square error in a change, were: density 1% low and 5% (45 cases); Young's modulus 18% low and 21% (29 cases); index 1% high and 3% (34 cases); dielectric constant κ 3% low and 37% (76 cases); Tauc gap 13% low and 23% (31 cases, and 1 with no value). Over amorphous materials of all sorts, they were 1% high and 2% for 50 bond lengths, and 1% high and 13% for 53 coordination numbers. No formation energy or thermal conductivity was compared.", "properties": {"density": {"bar": "met", "least_change_taken_as_resolved": "12%"}, "Young's modulus": {"bar": "missed, with an error in a change of 21% (23% among films), against a bar of 11% and 64% for predicting no change", "least_change_taken_as_resolved": "26%"}, "refractive index": {"bar": "missed, with an error in a change of 4.1% among films, against a bar of 3.5% and 19% for predicting no change", "least_change_taken_as_resolved": "7%"}, "dielectric constant κ": {"bar": "missed, with an error in a change of 37% (45% among films), against a bar of 15% and 90% for predicting no change", "least_change_taken_as_resolved": "57%"}, "Tauc gap": {"bar": "missed, with an error in a change of 23%, against a bar of 9% and 39% for predicting no change", "least_change_taken_as_resolved": "26%"}, "mean bond length": {"bar": "missed, with an error in a change of 2.7% among films, against a bar of 2% and 22% for predicting no change", "least_change_taken_as_resolved": "4%"}, "mean coordination number": {"bar": "missed, with an error in a change of 13% (15% among films), against a bar of 10% and 69% for predicting no change", "least_change_taken_as_resolved": "17%"}}}, "atoms_in_the_cell": {"Ca": 4, "O": 64, "Si": 26, "Ti": 4}, "density_g_per_cm3": 2.523, "youngs_modulus_gpa": 68.551, "mean_coordination": 4.235, "mean_bond_length_angstrom": 1.771, "formation_energy_ev_per_atom": -3.036, "bulk_modulus_gpa": 36.687, "shear_modulus_gpa": 28.838, "failures": [], "structure_from_the_learned_potential": {"cubic_cell_side_angstrom": 11.315, "positions_angstrom": {"Ca": [[4.984, 5.002, 4.487], [3.916, 1.48, 5.59], [0.429, 3.15, 1.246], [1.34, 1.133, 9.135]], "O": [[6.473, 3.969, 2.353], [6.952, 1.432, 2.865], [6.839, 10.377, 0.436], [5.607, 7.227, 7.244], [10.679, 8.804, 2.019], [5.499, 0.88, 10.385], [8.264, 5.058, 0.694], [2.111, 6.781, 7.283], [10.82, 2.811, 8.524], [2.329, 4.966, 1.621], [10.436, 4.331, 10.835], [5.642, 8.775, 2.349], [3.126, 8.958, 3.181], [4.157, 6.627, 2.381], [1.23, 3.048, 10.415], [1.662, 10.411, 4.852], [10.83, 0.506, 10.179], [4.86, 2.265, 1.328], [2.391, 9.919, 11.217], [5.768, 5.379, 9.177], [8.129, 8.102, 1.016], [8.144, 9.693, 3.189], [0.062, 0.087, 6.655], [8.062, 0.198, 9.696], [10.223, 7.084, 3.894], [10.568, 6.199, 1.343], [2.028, 4.112, 6.866], [2.623, 7.297, 0.253], [0.616, 5.203, 8.824], [3.029, 8.378, 9.165], [8.601, 3.61, 7.398], [4.423, 3.166, 10.123], [9.118, 10.153, 5.806], [1.372, 9.328, 7.293], [3.2, 5.181, 9.011], [9.278, 0.286, 1.815], [3.745, 8.819, 6.626], [6.62, 4.701, 5.885], [8.974, 2.989, 2.162], [6.913, 7.807, 9.509], [2.996, 1.13, 11.242], [9.732, 10.196, 8.326], [4.457, 10.842, 1.302], [2.114, 11.216, 2.291], [1.962, 2.178, 4.787], [10.844, 3.051, 5.926], [4.098, 11.201, 4.193], [6.219, 9.476, 5.804], [8.339, 5.423, 3.269], [9.233, 5.429, 5.726], [2.598, 5.067, 4.4], [9.204, 1.201, 7.095], [4.423, 5.409, 0.067], [7.883, 7.494, 4.903], [7.879, 6.053, 7.833], [4.763, 8.742, 11.156], [9.455, 6.74, 10.297], [4.915, 7.517, 4.647], [4.878, 2.788, 3.994], [2.559, 0.409, 7.172], [1.201, 6.875, 2.877], [9.409, 9.684, 10.869], [7.571, 1.684, 0.408], [0.499, 4.216, 3.314]], "Si": [[0.128, 3.869, 9.6], [9.887, 2.683, 7.156], [3.189, 8.576, 10.739], [6.991, 0.469, 10.838], [2.915, 11.1, 0.897], [9.664, 5.634, 0.119], [4.47, 1.912, 11.13], [5.173, 8.288, 6.112], [2.557, 8.296, 7.607], [7.98, 4.909, 6.667], [6.526, 6.631, 8.451], [1.99, 5.298, 7.938], [9.838, 11.039, 6.938], [4.435, 8.04, 3.168], [5.723, 2.524, 2.694], [5.479, 9.646, 0.993], [9.613, 10.922, 9.781], [1.673, 5.325, 3.128], [1.525, 10.74, 6.443], [2.789, 10.509, 3.683], [10.997, 7.284, 2.5], [8.255, 1.521, 1.878], [8.926, 6.334, 4.456], [4.463, 4.775, 9.891], [3.367, 6.093, 1.046], [8.021, 4.362, 2.133]], "Ti": [[7.828, 9.286, 4.912], [8.356, 8.139, 10.594], [9.105, 9.675, 1.67], [1.181, 3.591, 5.197]]}}, "structure_relaxed_by_dft": {"cubic_cell_side_angstrom": 11.149, "positions_angstrom": {"Ca": [[4.829, 4.943, 4.437], [3.768, 1.418, 5.525], [0.211, 2.592, 1.112], [1.295, 1.094, 9.003]], "O": [[6.272, 3.925, 2.239], [6.783, 1.421, 2.881], [6.74, 10.042, 0.141], [5.582, 7.343, 7.213], [10.834, 8.742, 2.157], [5.505, 0.854, 10.054], [8.114, 5.105, 0.64], [2.071, 6.542, 6.895], [10.62, 2.708, 8.457], [2.296, 4.75, 1.557], [10.284, 4.325, 10.644], [5.62, 8.552, 2.133], [3.12, 8.853, 2.906], [4.079, 6.455, 2.338], [1.3, 3.054, 10.22], [1.642, 10.134, 4.591], [10.734, 0.928, 10.73], [4.742, 2.164, 1.217], [2.234, 9.741, 10.922], [5.775, 5.433, 9.054], [8.238, 8.167, 1.261], [8.426, 9.673, 3.589], [10.938, 11.038, 6.017], [8.183, 0.23, 9.561], [10.038, 7.014, 3.891], [10.441, 6.154, 1.389], [2.028, 3.812, 6.731], [2.434, 7.11, 0.245], [0.61, 5.118, 8.566], [2.685, 8.113, 8.918], [8.387, 3.593, 7.412], [4.469, 3.135, 9.824], [8.749, 9.69, 6.646], [1.119, 9.04, 6.951], [3.224, 5.126, 8.715], [9.219, 0.376, 1.971], [3.581, 8.716, 6.481], [6.412, 4.707, 5.911], [8.773, 3.026, 2.12], [6.947, 7.843, 9.486], [2.987, 1.069, 10.836], [10.425, 10.704, 8.546], [4.403, 10.617, 1.082], [2.082, 11.132, 2.099], [1.784, 1.887, 4.651], [10.579, 2.98, 5.854], [4.057, 11.072, 4.019], [6.038, 9.498, 5.674], [8.038, 5.471, 3.201], [9.043, 5.268, 5.605], [2.505, 4.74, 4.327], [8.979, 1.169, 7.032], [4.34, 5.332, 0.003], [7.71, 7.412, 4.98], [7.854, 6.118, 7.717], [4.558, 8.488, 10.803], [9.4, 6.846, 10.237], [4.835, 7.465, 4.548], [4.681, 2.765, 3.91], [2.239, 0.308, 7.007], [1.245, 6.623, 2.965], [9.533, 9.702, 10.902], [7.455, 1.541, 0.442], [0.417, 3.935, 3.185]], "Si": [[0.155, 3.839, 9.447], [9.651, 2.652, 7.109], [2.957, 8.342, 10.471], [6.954, 0.396, 10.582], [2.86, 10.919, 0.706], [9.567, 5.634, 0.135], [4.455, 1.871, 10.812], [5.047, 8.266, 6.005], [2.344, 8.076, 7.325], [7.811, 4.889, 6.631], [6.527, 6.712, 8.386], [1.986, 5.112, 7.672], [9.734, 10.898, 7.05], [4.402, 7.904, 3.024], [5.534, 2.477, 2.619], [5.365, 9.374, 0.758], [9.755, 11.065, 10.005], [1.607, 5.025, 3.035], [1.303, 10.475, 6.136], [2.765, 10.379, 3.467], [10.936, 7.169, 2.565], [8.103, 1.524, 1.935], [8.724, 6.271, 4.414], [4.455, 4.751, 9.653], [3.263, 5.931, 1.008], [7.807, 4.385, 2.058]], "Ti": [[7.777, 9.183, 5.191], [8.341, 8.249, 10.63], [9.245, 9.603, 1.969], [1.086, 3.35, 5.06]]}}, "run_times": ["melt and quench on the learned potential PET-MAD-S 1.6 (with VASP's single points, to correct its pressure), 6 runs (98 to 101 atoms): 9,256 to 19,750 s each on 4 vCPUs (AMD EPYC).", "r²SCAN+rVV10 relaxation in VASP, 6 runs (98 to 101 atoms): 525 to 946 s each on 16 vCPUs (AMD EPYC, Intel Xeon).", "r²SCAN response to a field in VASP, 4 runs (99 to 101 atoms): 1,480 to 2,068 s each on 16 vCPUs (AMD EPYC, Intel Xeon).", "r²SCAN+rVV10 force constants in VASP, 4 runs (99 to 101 atoms): 455 to 1,275 s each on 16 vCPUs (AMD EPYC, Intel Xeon).", "r²SCAN+rVV10 elastic constants in VASP, 6 runs (98 to 101 atoms): 926 to 1,623 s each on 16 vCPUs (AMD EPYC, Intel Xeon).", "HSE06 levels in VASP, 4 runs (99 to 101 atoms): 166 to 237 s each on 16 vCPUs (AMD EPYC).", "r²SCAN optical spectrum in VASP, 4 runs (99 to 101 atoms): 483 to 1,072 s each on 16 vCPUs (AMD EPYC).", "r²SCAN response to a field in VASP (again, by damped steps, as the Born charges had missed their sum rule) (99 atoms): 2,850 s on 16 vCPUs (AMD EPYC)."]}